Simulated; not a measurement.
{"formula": "La5Co2Al2", "space_group": "Pbam", "property": "electric field gradients and quadrupole couplings", "method": {"name": "r²SCAN", "program": "dft", "known_error": "In our tests on 74 crystals, 83 quadrupole couplings of various elements lay typically 10% from the measured ones, and within 25% four times in five, though small ones can be far off."}, "notes": ["The gradients are for atoms at rest. Vzz is the tensor's principal value of largest size. A coupling is the size of eQVzz/h, for the isotope's tabulated quadrupole moment Q (Stone, IAEA, INDC(NDS)-0833, 2021). A site's number counts its element's sites in the structure's order.", "At La1, La2, La3 and Co, a coarser mesh of k-points may change the gradient by up to a quarter, or by 0.04 × 10²¹ V/m² where it is small.", "The remaining notes are on the crystal's structure and ground state.", "r²SCAN puts the magnetic metals Cr, Fe and Co too low in energy beside many of their compounds, so one that has been made can seem unstable, most of all where that element is among its competing phases."], "caution": "Some of these results are doubtful; see the notes after them.", "structure": {"cell": {"a": 7.258, "b": 14.086, "c": 4.5}, "sites": [["La", "2a", 0, 0, 0], ["La", "4g", 0.0268, 0.2634, 0], ["La", "4h", 0.1541, 0.5741, 0.5], ["Co", "4g", 0.1517, 0.42, 0], ["Al", "4h", 0.2081, 0.8621, 0.5]], "relaxed_in": "r²SCAN", "starting_structure": "a guess, made by putting other elements into another crystal's structure, and relaxing or resizing it with learned potentials"}, "values": {"sites": {"La1": {"Vzz_1e21_V_per_m2": 23.2, "asymmetry": 0.24, "isotope": "139La", "quadrupole_coupling_size_MHz": 116, "highest_NQR_line_MHz": 24.7}, "La2": {"Vzz_1e21_V_per_m2": 18.3, "asymmetry": 0.85, "isotope": "139La", "quadrupole_coupling_size_MHz": 91.1, "highest_NQR_line_MHz": 18.0}, "La3": {"Vzz_1e21_V_per_m2": 7.06, "asymmetry": 0.13, "isotope": "139La", "quadrupole_coupling_size_MHz": 35.2, "highest_NQR_line_MHz": 7.52}, "Co": {"Vzz_1e21_V_per_m2": 11.9, "asymmetry": 0.6, "isotope": "59Co", "quadrupole_coupling_size_MHz": 121, "highest_NQR_line_MHz": 24.9}, "Al": {"Vzz_1e21_V_per_m2": 1.43, "asymmetry": 0.96, "Vzz_axis": "at 80° to its shortest bond (to Co)", "isotope": "27Al", "quadrupole_coupling_size_MHz": 5.08, "highest_NQR_line_MHz": 1.35}}}, "ground_state": {"method": "r²SCAN", "program": "dft", "energy_above_hull_meV_per_atom": 46, "magnetic_order": "none"}, "notes_on_the_results": {"notes": ["By Löwdin's projections, Al's p orbital along the axis of Vzz holds 0.74 electrons, and the two across it 0.79 each on average. These counts move charge from anions to cations, so they compare only between sites with like neighbours, and to about 0.03 electron. In our tests an imbalance of under 0.2 electron followed the gradient poorly.", "Where the asymmetry is near 1, Vzz's sign and axis say little."]}, "run_times": {"this_property": ["r²SCAN single point with electric field gradients, 2 runs (18 atoms): 31 s (210 k-points) and 38 s (448 k-points) on 16 vCPUs (AMD EPYC).", "r²SCAN single point (18 atoms, 210 k-points): 26 s on 16 vCPUs (AMD EPYC).", "Together these used 25 vCPU-minutes."]}}